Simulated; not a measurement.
{"formula": "SrAuSb", "space_group": "P-6m2", "property": "orbital make-up of the electronic states", "method": {"name": "r²SCAN+rVV10, with Löwdin's projections of the states", "program": "our DFT code", "known_error": "In our tests on 61 crystals, our DFT code and VASP agreed within 0.05 eV on a centre and 1 point on a share nine times in ten, but another choice of orbitals often changes a share by 10 to 60% of itself, and typically moves a centre by 0.1 eV, or by 0.3 for an early metal's d and 0.7 for a metal's p."}, "notes": ["Our DFT code projects the states on free atoms' orbitals, made orthogonal by Löwdin's method, and our own script averages over energy, so counts and shares are approximate.", "A shell's centre is the mean energy of the middle 80% of its filled states, over all its element's atoms, and its marks are the means around their 10% and 90% points. Its count includes its share of the bonds, so a formally empty shell has one too.", "Energies are from the Fermi level, and states are counted down to −12 eV, or −17 for Sb 5s and Sb 5p. A shell may have gaps between its marks, so its centre is a mean and needn't be a level. Weight in a distant band can pull a mark far out, and the centre too.", "Densities of states are of both spins, and are converged to about 5%, except beside narrow peaks and in dips. Those at the Fermi level are averaged over about 0.1 eV, so beside a steep edge they take in its tail.", "The rest of the states lies in shells that aren't named, such as most elements' outer s, or in no orbital, as between the atoms. Most metals' empty p shells aren't projected on, so their neighbours' counts and shares take in part of that weight.", "The empty d shell of Sr is projected on for the shares, and not for the counts.", "The d shell of Sr is wide enough to take in part of the neighbours' states, so its weight at the Fermi level can be too high.", "These states are calculated without spin–orbit coupling, which would split Au 5d and Sb 5p."], "structure": {"cell": {"a": 4.655, "c": 4.499}, "sites": [["Sr", "1a", 0, 0, 0], ["Au", "1d", "1/3", "2/3", 0.5], ["Sb", "1f", "2/3", "1/3", 0.5]], "relaxed_in": "r²SCAN+rVV10", "starting_structure": "a calculated one from the Alexandria database"}, "values": {"filled_shells": {"Au 5d": {"electrons_per_atom": 9.8, "centre_eV": -5.11, "lower_mark_eV": -6.0, "upper_mark_eV": -3.9}, "Sb 5s": {"electrons_per_atom": 1.7, "centre_eV": -9.77, "lower_mark_eV": -10.7, "upper_mark_eV": -4.2}, "Sb 5p": {"electrons_per_atom": 4.4, "centre_eV": -2.89, "lower_mark_eV": -6.1, "upper_mark_eV": -0.9}}, "states_at_the_fermi_level_per_eV_per_atom": 0.23, "mean_states_per_eV_per_atom_in_ranges_from_the_fermi_level": {"−1.5 to 0 eV": 0.35, "−0.3 to 0 eV": 0.15, "0 to 0.3 eV": 0.27, "0 to 1.5 eV": 0.35}, "shares_at_the_fermi_level_percent": {"Sr 4d": 51, "Sb 5p": 15, "Au 5d": 4, "Sb 5s": 1, "the rest": 29}, "states_at_the_fermi_level_per_eV_per_atom_of_its_element": {"Sr 4d": 0.35, "Au 5d": 0.03, "Sb 5s": 0.005, "Sb 5p": 0.1}}, "ground_state": {"method": "r²SCAN+rVV10", "program": "our DFT code", "energy_above_hull_meV_per_atom": 41, "magnetic_order": "none"}, "notes_on_the_results": {"notes": ["Within 1.5 eV of the Fermi level the density of states, per eV and atom and averaged over about 0.1 eV, is highest (0.53) at the lower end of that range. Within 1.5 eV of the Fermi level it is lowest (0.13) at −0.20 eV.", "The remaining notes are on the crystal's structure and ground state.", "The crystal lies 41 meV per atom above another structure of this formula, in space group P6_3/mmc."]}, "run_times": {"this_property": ["Our DFT code, r²SCAN+rVV10 single point with density of states, 2 runs (3 atoms, 648 k-points, 3,840-point k-mesh for the density of states): 19 to 36 s each on 4 vCPUs.", "Of these, the runs added for the analysis of the shells (methods run: r²SCAN+rVV10) used 2.4 vCPU-minutes.", "Of these, the runs added for the analysis of the Fermi level (methods run: r²SCAN+rVV10) used 76 vCPU-seconds.", "A calculation may also rest on runs that weren't added for it."]}}